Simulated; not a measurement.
{"defect": "a vacancy of O", "place": "4.9 Å from the electrode's outer plane at interface 2, in the monoclinic HfO₂", "stack": "monoclinic HfO₂(001) between Ti₃AlC(001) electrodes", "series": ["A vacancy of O (3-fold in the interior), in a stack of monoclinic HfO₂(001) between Ti₃AlC(001) electrodes, by its depth"], "model": "The clean cell has 276 atoms and an area of 132 Å², with sides of 11.5 and 11.6 Å. It repeats the electrode and the oxide with no vacuum, so it's a shorted capacitor with two interfaces, whose outer planes of metal are 18.8 Å apart. The electrode is 5 atomic planes of cubic antiperovskite Ti₃AlC(001), ending in its planes of Ti and Al, as a stand-in for TiAlC. It's strained by −1.7% and −3.0% in the plane, to fit the oxide, which has r²SCAN's lattice. The oxide has its exact formula, with no further oxygen for the electrode. From interface 1 to 2, its planes of 10 cations have 10, 20, 20, 20, 20, 20 and 10 O atoms before, between and after them. The learned potential PET-MAD annealed its faces from 2200 K, with springs that kept the electrode whole and the layers from mixing. r²SCAN took the lowest of 2 such stacks, tried 14 local disturbances on it (none of the last round lowered it by over 0.06 eV), and relaxed its atoms and period. It is one model, and a real interface has many structures.", "method": "Plane-wave PAW DFT, with waves that fade out about a cutoff of 510 eV and end at 561, a shifted 2×2×1 k-mesh and 0.2 eV of Gaussian smearing, extrapolated to none. The meta-GGA r²SCAN and the screened hybrid HSE06 each relaxed all the atoms, and the meta-GGA LAK is a single point on r²SCAN's structures. Each functional's last run had a search for lower electronic states, and a free spin unless a note says otherwise. A hybrid gives the oxide the widest gap of these, and is the least suited to the metal. The learned potential PET-MAD relaxed 9 starts at this site. r²SCAN relaxed 3 of the resulting forms and the unrelaxed site, and then the lowest with its ions moved as for a higher and a lower charge. HSE06 began from r²SCAN's lowest, from any near rival of another charge, from the unrelaxed site, and with those moves if a level lay near the Fermi level. Before r²SCAN's lowest form was chosen, another learned potential relaxed 64 distortions of the best so far, which gave no new form to try. The lattice is the clean stack's. Every formation energy includes r²SCAN's step to a 4×4×1 mesh, which is −0.00 eV. The oxide's band edges are its bulk's in the same functional, lined up by the potential at its inner atoms. The cell is neutral, so any charge on the defect comes from the electrodes, whose Fermi level sets it. Every value is for this cell's 7.5 × 10¹³ defects per cm², with no correction to a lone defect. Inside the oxide that density favours smaller charges, lowers a positive defect's levels and raises a negative one's. No value has vibrations or temperature.", "known_errors": "Against 10 measured barriers for electrons, in stacks with stoichiometric interfaces, HSE06 was 1.34 eV off on average (42% of their size), mostly too low. That failed our check, as it did no better between like cases than predicting no change. Against 8 measured barriers for electrons, in stacks with oxidised interfaces, HSE06 was 0.80 eV off on average (25% of their size), mostly too low. That failed our check, as it did no better between like cases than predicting no change. A defect's shift of the barrier had the measured sign in 9 of 9 cases in HSE06, as a median over sites, though 7 of those medians were under 0.1 eV. No formation energy or size of a shift was checked. Where this model's barriers differ from a real gate's, a defect inside the oxide can take another charge there, and its energy differs by about its charge times that. In r²SCAN, doubling the cell's area (at one k-point) lowered the formation energies of charged defects inside the oxide by 0.07 to 0.21 eV in HfO₂ (four cases, averaging 3.5% of their mean size) and by 0.4 to 0.5 eV in SiO₂ (three, 23%). It moved two in amorphous Al₂O₃ by −0.1 and +0.7 eV, the second of which had rebuilt the small cell's glass, and two at an interface by up to 0.06 eV. A harder search, from other random starts, agreed within 0.02 eV in 22 of 23 sampled cases, and lowered one O vacancy in a glass by 1.4 eV (23%). Both used only PET-MAD. Further starts from another learned potential lowered 5 of 50 cases by over 0.1 eV, by a median of 0.4 eV (19%) and up to 4.8, and the method says whether this case had those. No search annealed, so a lower form can still be missed, above all in a glass.", "notes": ["With a free spin HSE06 makes a false magnet of this electrode (0.12 μB on its average atom), which its values here include."], "conventions": "A formation energy exchanges atoms with O₂ molecules. Edges and peaks count from the Fermi level, and the near atoms' places from the defect, with z rising through the oxide from interface 1 to 2. The barrier runs from the Fermi level to the oxide's conduction edge, and HSE06's is for its own relaxed stack. The bands' shift fades towards a far electrode because the two are shorted. A peak is one in the density of Kohn–Sham states on the oxide's atoms near the defect, between −5 and +2.8 eV, and isn't a charge transition level. An orbital of both spins that lay wholly on those atoms would count as two states. The defect's charge state counts from the clean site, and is inferred from the count of electrons, the spin and the electrode's gain of Bader electrons, where those agree. Other charge states are given if they were found within 0.7 eV in r²SCAN, or 0.35 in HSE06. The electrode's gain is a tenth to four fifths of the charge, since the oxide's polarisation offsets part of it, and its outer layer can take part. The energy of moving this site's O atom elsewhere is the vacancy's formation energy plus that of the O in its new place, in a separate cell with r²SCAN's structure, so the two don't interact. A negative scavenging energy means that the electrode's interior would take it. An O that is added at the interface often takes another's site and pushes that one along it or into the oxide, so its energy depends on this model's structure.", "the_site_in_the_clean_stack_in_r²SCAN": [{"atom": "O237", "bonds_angstrom": ["Hf 2.02", "Hf 2.06", "Hf 2.20"], "bader_charge": -1.34}], "formation_energy_eV": {"HSE06": 6.49, "LAK": 6.74, "r²SCAN": 6.77}, "inferred_charge_state": {"HSE06": "0", "LAK": "not clear", "r²SCAN": "0"}, "scavenging_energies_eV": {"between the electrode's inner atoms": {"HSE06": 2.5, "LAK": 2.89, "r²SCAN": 2.61}, "in a vacancy of C that the electrode already has": {"HSE06": 1.23, "LAK": 1.58, "r²SCAN": 1.15}}, "moving_its_O_to_the_nearer_interface_eV": {"HSE06": 1.18, "LAK": 1.5, "r²SCAN": 1.38}, "electron_barrier_of_the_clean_interface_eV": {"HSE06": 0.81, "LAK": 0.7, "r²SCAN": 0.58}, "agreement_of_the_functionals": {"formation_energy": "the same sign in all, with a spread of 0.28 eV, or 4% of its mean size"}, "relaxed_structure": {"HSE06": {"bonds_angstrom": {"Hf228": {"O222": 2.04, "O243": 2.11, "O207": 2.12, "O218": 2.14, "O248": 2.27, "O214": 2.45}, "Hf236": {"O226": 2.04, "O256": 2.12, "O251": 2.14, "O221": 2.16, "O245": 2.18, "O216": 2.28}, "Hf257": {"O267": 2.01, "O256": 2.03, "O248": 2.13, "O272": 2.19, "O242": 2.3}}, "distances_across_the_vacancy_angstrom": {"Hf236–Hf257": {"now": 3.33, "clean": 3.33}, "Hf228–Hf257": {"now": 3.45, "clean": 3.54}, "Hf228–Hf236": {"now": 3.79, "clean": 3.87}}, "largest_move_of_a_host_atom_angstrom": {"within 5 Å": 0.1, "beyond": 0.04}, "near_atoms_angstrom": {"Hf228": [-1.61, -0.75, -0.7], "Hf236": [2.03, 0.26, -0.37], "Hf257": [-0.26, 1.06, 1.91], "O248": [-2.16, 0.55, 1.07], "O256": [1.69, 1.31, 1.44], "O207": [-0.66, -0.46, -2.57], "O267": [0.21, -0.73, 2.68], "O222": [-0.68, -2.52, -1.1], "O226": [1.55, 2.05, -1.21], "O251": [2.37, -1.53, 0.75], "O221": [1.96, -1.38, -1.78], "O242": [-0.72, 2.88, 0.58], "O218": [-2.58, 0.9, -1.64], "Hf262": [1.03, -2.51, 2.21], "O243": [-2.96, -1.86, 0.47], "Hf233": [-2.59, 2.51, -0.3], "Hf202": [0.29, -2.25, -2.99], "O245": [3.99, 0.5, 0.56], "O216": [3.51, 0.68, -2.05], "O272": [-0.81, 2.73, 3.21], "O214": [-3.42, -1.66, -2.07]}}, "r²SCAN": {"bonds_angstrom": {"Hf228": {"O222": 2.04, "O243": 2.1, "O207": 2.12, "O218": 2.14, "O248": 2.26, "O214": 2.44}, "Hf236": {"O226": 2.03, "O256": 2.13, "O251": 2.14, "O221": 2.15, "O245": 2.18, "O216": 2.28}, "Hf257": {"O267": 2.01, "O256": 2.03, "O248": 2.13, "O272": 2.2, "O242": 2.31}}, "distances_across_the_vacancy_angstrom": {"Hf236–Hf257": {"now": 3.33, "clean": 3.34}, "Hf228–Hf257": {"now": 3.44, "clean": 3.54}, "Hf228–Hf236": {"now": 3.8, "clean": 3.87}}, "largest_move_of_a_host_atom_angstrom": {"within 5 Å": 0.11, "beyond": 0.04}}}, "other_minima_without_the_electronic_search": {"r²SCAN": [{"eV_higher": 0.04, "spin_in_the_oxide_muB": 0.2}]}, "electrons": {"HSE06": {"oxide_edges_nearest_the_defect_in_the_clean_stack_eV": {"valence": -4.85, "conduction": 0.83}, "those_edges_as_the_layer_of_defects_shifts_them_eV": {"valence": -4.86, "conduction": 0.82}, "peaks_that_it_adds_in_that_gap": [{"eV": -1.57, "state": "filled", "states_on_the_near_atoms": 1.7, "mostly_on": ["Hf228", "Hf236", "Hf257"]}], "bader_electrons_gained_by_the_electrode": 0.01, "bader_charges": {"Hf228": 2.17, "Hf236": 2.44, "Hf257": 2.29}, "their_changes_from_the_clean_stack": {"Hf228": -0.6, "Hf236": -0.34, "Hf257": -0.31}, "spin_on_the_near_atoms_muB": 0.18, "shift_of_the_oxide's_bands_eV_by_distance_from_that_interface": {"4 Å": -0.01, "8 Å": -0.01, "10 Å": -0.01, "13 Å": 0.0, "15 Å": 0.0}}, "LAK": {"oxide_edges_nearest_the_defect_in_the_clean_stack_eV": {"valence": -4.1, "conduction": 0.7}, "those_edges_as_the_layer_of_defects_shifts_them_eV": {"valence": -4.11, "conduction": 0.69}, "peaks_that_it_adds_in_that_gap": [{"eV": -1.28, "state": "filled", "states_on_the_near_atoms": 1.6, "mostly_on": ["Hf228", "Hf236", "Hf257"]}], "bader_electrons_gained_by_the_electrode": 0.02, "bader_charges": {"Hf228": 2.14, "Hf236": 2.44, "Hf257": 2.28}, "their_changes_from_the_clean_stack": {"Hf228": -0.63, "Hf236": -0.34, "Hf257": -0.29}, "spin_on_the_near_atoms_muB": 0.19, "shift_of_the_oxide's_bands_eV_by_distance_from_that_interface": {"4 Å": -0.01, "8 Å": -0.01, "10 Å": -0.01, "13 Å": 0.0, "15 Å": 0.0}}, "r²SCAN": {"oxide_edges_nearest_the_defect_in_the_clean_stack_eV": {"valence": -4.01, "conduction": 0.57}, "those_edges_as_the_layer_of_defects_shifts_them_eV": {"valence": -4.02, "conduction": 0.56}, "peaks_that_it_adds_in_that_gap": [{"eV": -1.18, "state": "filled", "states_on_the_near_atoms": 1.6, "mostly_on": ["Hf228", "Hf236", "Hf257"]}], "bader_electrons_gained_by_the_electrode": 0.02, "bader_charges": {"Hf228": 2.15, "Hf236": 2.39, "Hf257": 2.21}, "their_changes_from_the_clean_stack": {"Hf228": -0.56, "Hf236": -0.34, "Hf257": -0.31}, "spin_on_the_near_atoms_muB": 0.16, "shift_of_the_oxide's_bands_eV_by_distance_from_that_interface": {"4 Å": -0.01, "8 Å": -0.01, "10 Å": -0.01, "13 Å": -0.01, "15 Å": 0.0}}}, "run_times": ["search of the defect's forms with the learned potential PET-MAD, 5 runs (275 to 277 atoms): 156 to 555 s each on 16 vCPUs (AMD EPYC).", "relaxation with r²SCAN (276 atoms): 187 s on 16 vCPUs (AMD EPYC).", "single point with r²SCAN, 6 runs (275 to 277 atoms): 1,720 to 3,830 s each on 32 vCPUs (AMD EPYC).", "relaxation with r²SCAN, 22 runs (275 to 277 atoms): 797 to 2,499 s each on 32 vCPUs (AMD EPYC, Intel Xeon).", "relaxation with r²SCAN, 3 runs (275 atoms): 51 to 77 s each on one H100.", "relaxations with a learned potential, and not DFT, 5 runs (275 to 277 atoms): 9 to 15 s each on one shared H100.", "single point with r²SCAN, 3 runs (275 to 276 atoms): 71 to 118 s each on one H100.", "single point with r²SCAN, 4 runs (275 to 277 atoms): 71 to 109 s each on one H200.", "single point with HSE06, 5 runs (276 to 277 atoms): 95 to 821 s each on one H200.", "relaxation with HSE06 (276 atoms): 247 s on one H200.", "relaxation with HSE06, 3 runs (275 atoms): 189 to 308 s each on one H100.", "single point with HSE06, 3 runs (275 to 277 atoms): 108 to 496 s each on one H100.", "single point with LAK, 5 runs (275 to 277 atoms): 1,757 to 3,263 s each on 32 vCPUs (AMD EPYC).", "single point with LAK (275 atoms): 148 s on one H100.", "survey of an interstitial's places with the learned potential PET-MAD, 2 runs (277 atoms): 99 to 183 s each on 16 vCPUs (AMD EPYC).", "single point with PBEsol, 5 runs (275 to 277 atoms): 1,294 to 3,371 s each on 32 vCPUs (AMD EPYC, Intel Xeon)."]}